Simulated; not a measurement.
{"formula": "Bi2IrSe4Cl", "space_group": "C2/m", "property": "one free layer's structure and bands, and the energy to peel it off the crystal", "method": {"name": "r²SCAN+rVV10, with HSE06 for the gap that is marked so", "program": "dft", "known_error": "In our tests its exfoliation energies lay within the wide scatter of measurements for three crystals and 35% under the one measurement for a fourth, the gaps of 11 monolayers were on average a fifth narrower than tunnelling spectra give on a substrate (which itself narrows them), and the ionisation energies of three dichalcogenides were within 0.15 eV of the usual values on a substrate, so that with the narrow gaps their affinities came out 0.4 to 0.6 eV too large, while wide-gap BN's ionisation energy was 1.5 eV too small. Those tests were all without HSE06."}, "notes": ["Energies are for each Å² that the layer has in the crystal.", "X lies along the layer's a, and Y along its b.", "The layer's other figures leave out spin–orbit coupling.", "The layer was relaxed with about 14 Å of vacuum between its images, keeping its symmetry, and wasn't tested for distortions or unstable vibrations. Its cell is converged to about 0.3% by its stress, with any steps made between relaxations in fixed cells.", "The space group and the ground state are the bulk crystal's, as are the sizes of the errors in the later notes, though their warnings about the method hold for the layer too.", "The remaining notes are on the crystal's structure and ground state.", "Without spin–orbit coupling, the gap in r²SCAN+rVV10 of a compound of Pb, Bi or Po can be far wider than the real one, as it is in PbTe and Bi₂Te₃."], "caution": "Some of these results are doubtful; see the notes after them.", "structure": {"free_layer": {"layer_group_in_its_standard_setting": "p2/m11", "cell": {"a": 3.829, "b": 11.424, "gamma": 90.0}, "columns": ["element", "x", "y", "height_Å"], "atoms": [["Bi", 0.0, 0.711, -0.64], ["Bi", 0.0, 0.289, 0.64], ["Ir", 0.5, 0.0, 0.0], ["Se", 0.0, 0.9398, -1.514], ["Se", 0.5, 0.199, -0.996], ["Se", 0.5, 0.801, 0.996], ["Se", 0.0, 0.0601, 1.514], ["Cl", 0.5, 0.5, 0.0]], "relaxed_in": "r²SCAN+rVV10"}, "bulk_crystal": {"cell": {"a": 12.243, "b": 3.929, "c": 8.735, "beta": 114.74}, "sites": [["Bi", "4i", 0.195, 0, 0.7188], ["Ir", "2a", 0, 0, 0], ["Se", "4i", 0.1515, 0, 0.3026], ["Se", "4i", 0.3853, 0, 0.0441], ["Cl", "2d", 0, 0.5, 0.5]], "relaxed_in": "r²SCAN+rVV10", "starting_structure": "a calculated one, made by putting other elements into a structure from the Materials Project or the Crystallography Open Database and relaxing it with the learned potential PET-OMat"}}, "values": {"exfoliation_energy_meV_per_Å2": 38.4, "exfoliation_energy_meV_per_atom": 221, "layer_band_gap_eV": 1.05, "layer_gap_is_direct": true, "layer_valence_top_at": "Y", "layer_conduction_bottom_at": "Y", "layer_band_gap_hse06_eV": 1.63, "layer_band_gap_with_spin_orbit_eV": 0.82, "layer_ionisation_energy_eV": 5.1, "layer_electron_affinity_eV": 4.05, "layer_magnetic_order": "none", "layer_thickness_between_outermost_nuclei_Å": 3.03, "layer_strain_when_freed_percent": {"least": -2.6, "greatest": -2.3}, "layer_spacing_in_the_crystal_Å": 4.15, "shortest_contact_between_layers_Å": 3.29}, "ground_state": {"method": "r²SCAN+rVV10", "program": "dft", "energy_above_hull_meV_per_atom": 37, "magnetic_order": "none"}, "notes_on_the_results": {"notes": ["Where the edges lie is less sure than the gap, since other valleys may come close.", "In HSE06, by the DFT code, at the same positions and without spin–orbit coupling, the layer's gap is 1.63 eV, direct or nearly so. The crystal's gap in HSE06 is 1.13 eV.", "In the DFT code's r²SCAN+rVV10, the layer's gap is 0.82 eV with spin–orbit coupling and 1.05 eV without. The gaps alone don't show whether it has inverted the bands.", "The shortest contact between the crystal's layers is Bi–Se, which may be partly a chemical bond, unlike those in the van der Waals crystals of our tests.", "The remaining notes are on the crystal's structure and ground state.", "The crystal's relaxation moved far from the starting structure."]}, "run_times": {"this_property": ["r²SCAN+rVV10 single point, 10 runs (8 atoms): from 9 s (24 k-points, cell with vacuum) to 64 s (216 k-points) on 4 vCPUs, summing to 4.5 min.", "r²SCAN+rVV10 single point, 4 runs (8 atoms, 216 k-points): 8 to 15 s each on 16 vCPUs, summing to 45 s.", "r²SCAN+rVV10 relaxation in a fixed cell, 5 runs (8 atoms, 24 k-points, cell with vacuum): from 12 s (7 steps) to 29 s (8 steps) on 16 vCPUs (Intel Xeon), summing to 1.7 min.", "r²SCAN+rVV10 single point with band energies, 4 runs (8 atoms, 12 k-points): from 15 s (bands at 37 k-points, cell with vacuum) to 30 s (bands at 56 k-points, cell with vacuum) on 16 vCPUs (Intel Xeon), summing to 75 s.", "r²SCAN+rVV10 single point with band energies, 2 runs (8 atoms, 12 k-points, bands at 17 k-points): 48 s (cell with vacuum) and 58 s on 4 vCPUs (Intel Xeon).", "HSE06 single point with band energies (8 atoms, 18 k-points, bands at 8 k-points, cell with vacuum): 27 s on 32 vCPUs (Intel Xeon).", "HSE06 single point with band energies (8 atoms, 108 k-points, bands at 7 k-points): 33 s on 16 vCPUs (Intel Xeon).", "r²SCAN+rVV10+SOC single point with band energies, 2 runs (8 atoms, 8 k-points, cell with vacuum): 13 s (with a search for the band edges over many further k-points) and 19 s (bands at 13 k-points) on 16 vCPUs.", "Together these used 1.9 vCPU-hours."]}}